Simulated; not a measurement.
{"formula": "YMgGaSn", "space_group": "Pmmm", "property": "Mössbauer parameters", "of": {"nucleus": "119Sn"}, "method": {"name": "r²SCAN", "program": "dft", "known_error": "In our tests its isomer shifts missed 27 measured ones by 0.12 mm/s on average, and its splittings were typically a quarter off, and too large for tin(II)."}, "notes": ["The parameters are for atoms at rest. Velocities are for the γ ray of 23.87 keV. The splitting has the sign of eQVzz, for the excited level's tabulated quadrupole moment Q of −132 mb (Stone, IAEA, INDC(NDS)-0833, 2021).", "The isomer shift is against CaSnO₃ or SnO₂, from the density at the nucleus by a straight line that is fitted to the measured shifts of 27 sites. How well it ranks similar crystals hasn't been tested.", "Spin–orbit coupling is left out, which can move the gradients at and beside Sn. In our tests it moved some heavy elements' by next to nothing, and Bi's in Bi₂Se₃ by over half."], "values": {"sites": {"Sn": {"isomer_shift_mm_per_s": 2.0, "quadrupole_splitting_mm_per_s": -1.39, "Vzz_1e21_V_per_m2": 15.3, "asymmetry": 0.78, "Vzz_axis": "along b"}}}, "structure": {"cell": {"a": 4.289, "b": 4.511, "c": 4.635}, "sites": [["Y", "1a", 0, 0, 0], ["Mg", "1g", 0, 0.5, 0.5], ["Ga", "1f", 0.5, 0.5, 0], ["Sn", "1d", 0.5, 0, 0.5]], "relaxed_in": "r²SCAN", "starting_structure": "a calculated one from the Alexandria database"}, "ground_state": {"method": "r²SCAN", "program": "dft", "energy_above_hull_meV_per_atom": 94, "magnetic_order": "none"}, "notes_on_the_results": {"notes": ["By Löwdin's projections, Sn's valence shell holds 1.42 s and 3.10 p electrons, of which the p orbital along the axis of Vzz holds 0.94 electrons, and the two across it 1.08 each on average. These counts move charge from anions to cations, so they compare only between sites with like neighbours, and to about 0.03 electron. In our tests an imbalance of under 0.2 electron followed the gradient poorly. In a few test crystals an s electron was worth about +3.6 mm/s of shift, and a p electron −0.4."]}, "run_times": {"this_property": ["r²SCAN single point with electric field gradients, 2 runs (4 atoms): 11 s (4,368 k-points) and 27 s (11,016 k-points) on 16 vCPUs (AMD EPYC).", "r²SCAN single point (4 atoms, 2,376 k-points): 39 s on 4 vCPUs (AMD EPYC).", "Together these used 13 vCPU-minutes."]}}